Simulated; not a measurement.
{"formula": "Ti3AlC4", "space_group": "Pm-3m", "property": "lattice thermal conductivity", "of": {"temperature_K": 300}, "method": {"name": "the phonons' Boltzmann equation with three-phonon, four-phonon and isotope scattering but none by electrons, and wave-like tunnelling between branches, on forces from r²SCAN", "program": "The DFT code, phono3py 4.13 and FourPhonon 1.3, with our own scripts for the force constants", "known_error": "In our test on six metals, against the lattice's part in published calculations that have the electrons' scattering, three came within 15% and three were about 2 to 4 times too high, and four carbides and nitrides that we checked for their high values were 4 to 9 times too high."}, "notes": ["The conductivity is the ordered model's. Scattering by disorder is left out, so the disordered alloy's may be several times lower, above all where it mixes unlike masses.", "The conductivity is a mean over directions, for the perfect lattice as it is at 0 K, whether or not that survives to this temperature.", "The force constants were fitted to the forces in 62 randomly displaced supercells, without the long-range forces of Born charges, which need a gap.", "In r²SCAN the crystal has no gap, or one of under 0.1 eV. Heat that electrons carry, which is most of a good metal's, is left out, and so is their scattering of phonons. In our test, InAs, InSb and black phosphorus, whose calculated gaps are under 0.1 eV, came within 13% of their measured conductivities. Cu, TiC and θ-TaN came within 15% of the lattice's part in published calculations that have that scattering, but W was 4 times as high. Al was about 2 to 3.5 times as high as published even without it. TiN, HfN, TaC and NbC, which were checked for their high values, were 4 to 9 times as high as published lattice parts.", "The strongest bonds set the cubic forces' share, which says little of a loosely held atom.", "The carriers' medians are weighted by the heat that each mode carries, and that of the free path needn't be the product of the other two. These medians follow whichever modes still carry the heat, so more scattering can raise them.", "Branches are counted from the lowest at each wavevector.", "The phonons' mesh has 1,331 wavevectors, and a listed mode's share of the heat is that of all its equivalent wavevectors together. The modes nearest Γ also stand for the longer waves that the mesh misses, so their shares, and those of the lowest frequencies, depend on the mesh.", "Tunnelling between branches is in the conductivity, and is left out of the shares of the heat and of the medians. Tunnelling isn't calculated again for any figure in grains, with one isotope or without four-phonon scattering.", "The grains' walls are taken to scatter every phonon.", "The heat capacity and the diffusivity too are the vibrations' alone.", "The supercells' electrons are smeared by 0.2 eV, which weakens any anomaly that comes from the Fermi surface.", "Wavevectors q are in the reciprocal axes of the conventional cell."], "structure": {"cell": {"a": 4.314}, "sites": [["Ti", "3c", 0, 0.5, 0.5], ["Al", "1a", 0, 0, 0], ["C", "1b", 0.5, 0.5, 0.5], ["C", "3d", 0.5, 0, 0]], "relaxed_in": "r²SCAN", "starting_structure": "an ordered model of a disordered alloy, made by putting other elements into a structure from the Materials Project or the Crystallography Open Database and relaxing it with the learned potential PET-OMat"}, "values": {"conductivity_W_per_m_K": 26, "isotopically_pure_conductivity_W_per_m_K": 27, "conductivity_in_100_nm_grains_W_per_m_K": 16, "lattice_thermal_diffusivity_mm2_per_s": 9.0, "isochoric_heat_capacity_MJ_per_m3_K": 2.93, "heat_carriers": {"median_free_path_nm": 53, "median_speed_km_per_s": 5.1, "median_lifetime_ps": 9.9, "percent_of_heat_capacity_that_carries_half_the_heat": 1.6}, "frequency_below_which_heat_is_carried_cm-1": {"50%": 155, "90%": 316}, "percent_of_heat_by_frequency_cm-1": {"0 to 100": 29, "100 to 200": 45, "200 to 300": 15, "300 to 400": 5, "400 to 500": 1, "500 to 600": 3, "over 600": 2}, "percent_of_heat_by_branch": {"1": 26, "2": 28, "3": 27, "4": 2, "5": 1, "6": 2, "7 to 24": 14}, "modes_that_carry_the_most_heat": [{"branch": 1, "at": "q = (1/11, 1/11, 0)", "equivalent_wavevectors": 12, "frequency_cm-1": 57, "speed_km_per_s": 5.7, "lifetime_ps": 45, "percent_of_heat": 4.1}, {"branch": 3, "at": "q = (1/11, 1/11, 0)", "equivalent_wavevectors": 12, "frequency_cm-1": 98, "speed_km_per_s": 9.3, "lifetime_ps": 17, "percent_of_heat": 4.1}, {"branch": 3, "at": "q = (2/11, 1/11, 1/11)", "equivalent_wavevectors": 24, "frequency_cm-1": 162, "speed_km_per_s": 8.1, "lifetime_ps": 15, "percent_of_heat": 4.0}, {"branch": 3, "at": "q = (1/11, 0, 0)", "equivalent_wavevectors": 6, "frequency_cm-1": 71, "speed_km_per_s": 9.8, "lifetime_ps": 22, "percent_of_heat": 3.5}, {"branch": 2, "at": "q = (1/11, 0, 0)", "equivalent_wavevectors": 6, "frequency_cm-1": 40, "speed_km_per_s": 5.7, "lifetime_ps": 65, "percent_of_heat": 3.5}, {"branch": 1, "at": "q = (1/11, 0, 0)", "equivalent_wavevectors": 6, "frequency_cm-1": 40, "speed_km_per_s": 5.7, "lifetime_ps": 65, "percent_of_heat": 3.5}, {"branch": 3, "at": "q = (1/11, 1/11, 1/11)", "equivalent_wavevectors": 8, "frequency_cm-1": 118, "speed_km_per_s": 9.1, "lifetime_ps": 23, "percent_of_heat": 3.1}, {"branch": 3, "at": "q = (2/11, 1/11, 0)", "equivalent_wavevectors": 24, "frequency_cm-1": 149, "speed_km_per_s": 8.2, "lifetime_ps": 9.3, "percent_of_heat": 2.6}], "heat_capacity_weighted_anharmonic_linewidth_percent_of_frequency": 0.78, "cubic_forces_at_classical_thermal_displacements_percent_of_harmonic": 11, "four_phonon_percent_of_heat_carrying_phonons_scattering": 5, "tunnelling_percent_of_conductivity": 1}, "ground_state": {"method": "r²SCAN", "program": "dft", "energy_above_hull_meV_per_atom": 233, "magnetic_order": "none"}, "notes_on_the_results": {"notes": ["The conductivity would be 6% higher without four-phonon scattering, and unchanged in the relaxation-time approximation.", "Our own correction for the longest sound waves, which phono3py's mesh samples poorly, gives 10% of the conductivity.", "A separate calculation of its harmonic spectrum, by frozen waves, found no imaginary mode at its own wavevectors."]}, "run_times": {"this_property": ["Drawing of randomly displaced supercells: 1 s on 4 vCPUs (AMD EPYC).", "r²SCAN single point, 66 runs: from 6 s (24 atoms, 72 k-points) to 42 s (40 atoms, 128 k-points) on 16 vCPUs (AMD EPYC), summing to 18 min.", "phono3py and FourPhonon, phonon Boltzmann transport with three-phonon scattering and randomly sampled four-phonon processes, after a fit of force constants to given forces (8 atoms, 1,331 three-phonon q-points): 59 s on 16 vCPUs (Intel Xeon).", "Together these used 5.1 vCPU-hours."]}}